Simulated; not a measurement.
{"formula": "PuMg2H7", "space_group": "P4_12_12", "property": "electric field gradients and quadrupole couplings", "method": {"name": "r²SCAN", "program": "dft", "known_error": "In our tests on 74 crystals, none a known magnet or with a U, 83 quadrupole couplings lay typically 10% from the measured ones, but small ones can be far off, and in four salts with nearly degenerate d orbitals Fe's Mössbauer splittings were mostly 1.6 to 3 times too large."}, "notes": ["The gradients are for atoms at rest. Vzz is the tensor's principal value of largest size. A coupling is the size of eQVzz/h, for the isotope's tabulated quadrupole moment Q (Stone, IAEA, INDC(NDS)-0833, 2021). A site's number counts its element's sites in the structure's order.", "Spin–orbit coupling is left out, which can move the gradients at and beside Pu. In our tests it moved some heavy elements' by next to nothing, and Bi's in Bi₂Se₃ by over half.", "The gradients are those of the magnetic state, whose order, uneven filling of the orbitals or slight distortion can give a site a gradient or an asymmetry that the structure's symmetry forbids. Where it makes a site's atoms differ, the largest is given. An NQR line leaves out the hyperfine field of that order, which would split it.", "Our tests had no ²H.", "The remaining notes are on the crystal's structure and ground state.", "A partly filled 5f shell has several states in r²SCAN, and a calculation can end in one that is up to 0.1 eV per atom above the lowest, with another gap and another ranking of the magnetic orders.", "r²SCAN puts the filled 5f levels of plutonium too high and the empty ones too low, so the real gap may be much wider than r²SCAN's.", "With spin–orbit coupling a gap in r²SCAN is usually too narrow, so it needn't be nearer the real one than the gap without.", "r²SCAN can choose the wrong magnetic order, or give one to a crystal that really has none."], "caution": "Some of these results are doubtful; see the notes after them.", "structure": {"cell": {"a": 6.183, "c": 9.191}, "sites": [["Pu", "4a", 0.2345, 0.2345, 0], ["Mg", "8b", 0.03, 0.7402, 0.8998], ["H", "4a", 0.7475, 0.7475, 0], ["H", "8b", 0.0257, 0.9559, 0.3776], ["H", "8b", 0.0643, 0.4219, 0.8249], ["H", "8b", 0.161, 0.6896, 0.4987]], "relaxed_in": "r²SCAN", "starting_structure": "a guess, made by putting other elements into another crystal's structure, and relaxing or resizing it with learned potentials"}, "values": {"sites": {"Pu": {"Vzz_1e21_V_per_m2": null}, "Mg": {"Vzz_1e21_V_per_m2": 0.32, "asymmetry": 0.91, "Vzz_axis": "at 66° to the line to its nearest atom, an H", "isotope": "25Mg", "quadrupole_coupling_size_MHz": 1.56, "highest_NQR_line_MHz": 0.417}, "H1": {"Vzz_1e21_V_per_m2": 0.182, "asymmetry": 0.08, "isotope": "2H", "quadrupole_coupling_size_MHz": 0.013, "highest_NQR_line_MHz": 0.01}, "H2": {"Vzz_1e21_V_per_m2": -0.41, "asymmetry": 0.65, "isotope": "2H", "quadrupole_coupling_size_MHz": 0.029, "highest_NQR_line_MHz": 0.026}, "H3": {"Vzz_1e21_V_per_m2": 0.159, "asymmetry": 0.63, "isotope": "2H", "quadrupole_coupling_size_MHz": 0.011, "highest_NQR_line_MHz": 0.01}, "H4": {"Vzz_1e21_V_per_m2": 0.194, "asymmetry": 0.66, "isotope": "2H", "quadrupole_coupling_size_MHz": 0.013, "highest_NQR_line_MHz": 0.012}}}, "ground_state": {"method": "r²SCAN", "program": "dft", "energy_above_hull_meV_per_atom": 13, "magnetic_order": "ferromagnetic"}, "notes_on_the_results": {"notes": ["In 10²¹ V/m², Vzz comes out as +15.8 (asymmetry 0.03) at Pu. That isn't given as a value, since the f shell may be partly filled, and this calculation can't be relied on for which of its orbitals are filled.", "Where the asymmetry is near 1, Vzz's sign and axis say little.", "The remaining notes are on the crystal's structure and ground state.", "The ground state's moments on plutonium are the spins alone, without the orbital moments that spin–orbit coupling brings. The real moments on plutonium, and their order, may be quite different, or they may vanish."]}, "run_times": {"this_property": ["r²SCAN single point with electric field gradients (40 atoms, 108 k-points, spin-polarised): 53 s on 16 vCPUs (Intel Xeon)."]}}